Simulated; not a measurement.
{"formula": "BiSbO3", "space_group": "C2/c", "property": "Mössbauer parameters", "of": {"nucleus": "121Sb"}, "method": {"name": "r²SCAN", "program": "dft", "known_error": "In our tests its isomer shifts missed 16 measured ones by 0.5 mm/s on average, and its quadrupole couplings missed 83 measured ones of various elements, three of them Sb's, by 10% in the median."}, "notes": ["The parameters are for atoms at rest. Velocities are for the γ ray of 37.13 keV. The coupling is eQVzz, for the ground level's tabulated quadrupole moment Q of −543 mb (Stone, IAEA, INDC(NDS)-0833, 2021).", "The isomer shift is against InSb, from the density at the nucleus by a straight line that is fitted to the measured shifts of 16 sites. In our tests that line put InSb itself at +0.47 mm/s, and not at zero. How well it ranks similar crystals hasn't been tested.", "Spin–orbit coupling is left out, which can move the gradients at and beside Bi and Sb. In our tests it moved some heavy elements' by next to nothing, and Bi's in Bi₂Se₃ by over half.", "The remaining notes are on the crystal's structure and ground state.", "With spin–orbit coupling a gap in r²SCAN is usually too narrow, so it needn't be nearer the real one than the gap without."], "structure": {"cell": {"a": 10.721, "b": 6.058, "c": 10.968, "beta": 104.96}, "sites": [["Bi", "4c", 0.25, 0.25, 0], ["Bi", "4e", 0, 0.238, 0.25], ["Sb", "8f", 0.1314, 0.3323, 0.6403], ["O", "8f", 0.0757, 0.3583, 0.086], ["O", "8f", 0.1399, 0.4459, 0.8135], ["O", "8f", 0.1969, 0.075, 0.3754]], "relaxed_in": "r²SCAN", "starting_structure": "a calculated one from the Alexandria database"}, "values": {"sites": {"Sb": {"isomer_shift_mm_per_s": -2.71, "quadrupole_coupling_mm_per_s": 17.66, "Vzz_1e21_V_per_m2": -40.3, "asymmetry": 0.45, "Vzz_axis": "at 55° to its shortest bond (to O)"}}}, "ground_state": {"method": "r²SCAN", "program": "dft", "energy_above_hull_meV_per_atom": 114, "magnetic_order": "none"}, "notes_on_the_results": {"notes": ["By Löwdin's projections, Sb's valence shell holds 1.67 s and 1.97 p electrons, of which the p orbital along the axis of Vzz holds 0.91 electrons, and the two across it 0.53 each on average. These counts move charge from anions to cations, so they compare only between sites with like neighbours, and to about 0.03 electron. In our tests such counts followed large changes of a gradient, but not always those of about 10%. In a few test crystals an s electron was worth about −19 mm/s of shift, and a p electron +1.", "The remaining notes are on the crystal's structure and ground state.", "Another structure of this formula, one built by analogy with a form of SbAsO₃, in space group P2_1/c, lies 47 meV per atom below the crystal.", "Without spin–orbit coupling, a wide gap in r²SCAN of an oxide of Bi is typically within about 10% of the measured edge of absorption."]}, "run_times": {"this_property": ["r²SCAN single point with electric field gradients (20 atoms, 108 k-points): 8 s on 16 vCPUs (AMD EPYC).", "r²SCAN single point (20 atoms, 108 k-points): 12 s on 16 vCPUs (Intel Xeon).", "Together these used 5.3 vCPU-minutes."]}}